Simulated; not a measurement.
{"formula": "CsPb(BF4)3", "space_group": "Cm", "property": "orbital make-up of the electronic states", "method": {"name": "r²SCAN, with Löwdin's projections of the states", "program": "our DFT code", "known_error": "In our tests on 61 crystals, our DFT code and VASP agreed within 0.05 eV on a centre and 1 point on a share nine times in ten, but another choice of orbitals often changes a share by 10 to 60% of itself, and typically moves a centre by 0.1 eV, or by 0.3 for an early metal's d and 0.7 for a metal's p."}, "notes": ["Our DFT code projects the states on free atoms' orbitals, made orthogonal by Löwdin's method, and our own script averages over energy, so counts and shares are approximate.", "A shell's centre is the mean energy of the middle 80% of its filled states, over all its element's atoms, and its marks are the means around their 10% and 90% points. Its count includes its share of the bonds, so a formally empty shell has one too.", "What a shell has below the lowest energy that is counted, as in the 2s bands of N, O and F, is left out, so its count can be short.", "Energies are from the valence-band top, and states are counted down to −12 eV, or −17 for Cs 5p and Pb 6s. A shell may have gaps between its marks, so its centre is a mean and needn't be a level. Weight in a distant band can pull a mark far out, and the centre too.", "The shares of the highest filled and the lowest empty state are means over any states that are degenerate with them. Those within 0.3 eV can differ, since a flatter band nearby can outweigh that state.", "The rest of the states lies in shells that aren't named, such as most elements' outer s, or in no orbital, as between the atoms. Most metals' empty p shells aren't projected on, so their neighbours' counts and shares take in part of that weight.", "The empty d shell of Cs isn't projected on, so the other atoms' shares take in part of that weight.", "These states are calculated without spin–orbit coupling, which would split Cs 5p and Pb 6p.", "The remaining notes are on the crystal's structure and ground state.", "Without spin–orbit coupling, the gap in r²SCAN of a halide of Tl or Pb is typically about 10% too narrow.", "With spin–orbit coupling a gap in r²SCAN is usually too narrow, so it needn't be nearer the real one than the gap without."], "caution": "The crystal's structure or ground state is in some doubt; see the notes after the results.", "structure": {"cell": {"a": 8.953, "b": 9.473, "c": 6.595, "beta": 99.31}, "sites": [["Cs", "2a", 0.0258, 0, 0.1302], ["Pb", "2a", 0.5681, 0, 0.5573], ["B", "2a", 0.4392, 0, 0.9731], ["B", "4b", 0.3423, 0.2792, 0.5112], ["F", "2a", 0.2858, 0, 0.9057], ["F", "2a", 0.466, 0, 0.19], ["F", "4b", 0.0086, 0.3807, 0.9005], ["F", "4b", 0.3069, 0.3416, 0.6914], ["F", "4b", 0.306, 0.136, 0.5018], ["F", "4b", 0.2578, 0.3503, 0.3435], ["F", "4b", 0.4973, 0.2912, 0.5045]], "relaxed_in": "r²SCAN", "starting_structure": "a calculated one from the Alexandria database"}, "values": {"filled_shells": {"Cs 5p": {"electrons_per_atom": 6.0, "centre_eV": -4.02, "lower_mark_eV": -4.5, "upper_mark_eV": -3.4}, "Pb 6s": {"electrons_per_atom": 1.9, "centre_eV": -3.25, "lower_mark_eV": -6.5, "upper_mark_eV": 0.0}, "Pb 6p": {"electrons_per_atom": 0.6, "centre_eV": -2.96, "lower_mark_eV": -5.4, "upper_mark_eV": -1.6}, "B 2p": {"electrons_per_atom": 0.8, "centre_eV": -4.42, "lower_mark_eV": -4.9, "upper_mark_eV": -3.6}, "F 2p": {"electrons_per_atom": 5.5, "centre_eV": -2.21, "lower_mark_eV": -5.1, "upper_mark_eV": -0.5}}, "shares_within_0.3_eV_of_the_valence_band_top_percent": {"F 2p": 68, "Pb 6s": 30, "the rest": 1}, "shares_within_0.3_eV_of_the_conduction_band_bottom_percent": {"Pb 6p": 81, "F 2p": 8, "B 2p": 1, "the rest": 10}, "shares_of_the_highest_filled_state_percent": {"F 2p": 64, "Pb 6s": 35, "the rest": 1}, "shares_of_the_lowest_empty_state_percent": {"Pb 6p": 85, "F 2p": 7, "B 2p": 1, "the rest": 7}}, "ground_state": {"method": "r²SCAN", "program": "our DFT code", "energy_above_hull_meV_per_atom": 18, "magnetic_order": "none"}, "notes_on_the_results": {"notes": ["The highest energy at which Cs 5p holds most of the states is −3.80 eV, with no empty range between that and the next filled states.", "The remaining notes are on the crystal's structure and ground state.", "The crystal's relaxation moved far from the starting structure.", "Started from a learned potential's guess instead, DFT relaxes the crystal into another form, with space group Cm and 15.86 Å³ per atom, which is 7 meV per atom lower, and which the energy above the hull doesn't count."]}, "run_times": {"this_property": ["Our DFT code, r²SCAN single point with density of states (17 atoms, 4×4×4 k-mesh, 9×9×9 k-mesh for the density of states): 64 s on 16 vCPUs (Intel Xeon)."]}}